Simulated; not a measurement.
{"series": "Responses to fields and strains: Fluorite oxides with 2 Ti on cation sites, in a cell of 32 formula units, as a (001) film at 0% strain", "what_changes": "the host", "about": "These values are gathered from the members' own records, and the series may have further members that aren't given here. A pair of members is compared in the methods that have both. The methods disagree on it if two put it in opposite orders, each by more than any stated margin, and it's otherwise too close to tell if one is within that margin. Signs are counted likewise. A percentage is null where the mean size is within the margin. Agreement between methods doesn't show that they're right.", "quantities": [{"quantity": "the polar phase's static permittivity normal to the film", "methods_and_checks": ["DFT, for one domain at 0 K, from structures that the learned potential PET-MAD proposed. Each functional has its own relaxations. Against measurements, the static permittivity of stress-free cells in r²SCAN+rVV10 had errors of −31 to +145% (8 values) in HfO2 and its alloys and −11 to +27% (6 values) in ZrO2 and its alloys."], "members": [{"member": "Hf0.5Zr0.5O2", "r²SCAN+rVV10": 26.6, "r²SCAN": 28.2, "PBEsol": 27.3, "LDA": 24.7}, {"member": "HfO2", "r²SCAN+rVV10": 23.6, "r²SCAN": 25.1, "PBEsol": 24.5, "LDA": 22.4}, {"member": "ZrO2", "r²SCAN+rVV10": 30.6, "r²SCAN": 31.6, "PBEsol": 31.0, "LDA": 27.6}], "agreement": {"margin": 0.3, "all methods": {"on_each_member's_sign": {"agree": 3, "disagree": 0}, "on_each_pair's_order": {"agree": 3, "disagree": 0}}, "r²SCAN against r²SCAN+rVV10": {"on_each_member's_sign": {"agree": 3, "disagree": 0}, "on_each_pair's_order": {"agree": 3, "disagree": 0}, "mean_difference": 1.37, "mean_absolute_difference_as_percent_of_the_mean_size": 5.1, "mean_absolute_difference_in_changes_between_members_as_percent_of_their_mean_size": 8.6}, "PBEsol against r²SCAN+rVV10": {"on_each_member's_sign": {"agree": 3, "disagree": 0}, "on_each_pair's_order": {"agree": 3, "disagree": 0}, "mean_difference": 0.667, "mean_absolute_difference_as_percent_of_the_mean_size": 2.5, "mean_absolute_difference_in_changes_between_members_as_percent_of_their_mean_size": 7.1}, "LDA against r²SCAN+rVV10": {"on_each_member's_sign": {"agree": 3, "disagree": 0}, "on_each_pair's_order": {"agree": 3, "disagree": 0}, "mean_difference": -2.03, "mean_absolute_difference_as_percent_of_the_mean_size": 7.5, "mean_absolute_difference_in_changes_between_members_as_percent_of_their_mean_size": 25.7}}}, {"quantity": "the polar phase's e33, in C/m²", "methods_and_checks": ["DFT, for one domain at 0 K, from structures that the learned potential PET-MAD proposed. Each functional has its own relaxations. Signs are for an axis along the polarisation, as counted from the fluorite structure. This quantity wasn't checked against measurements in HfO2 or ZrO2."], "members": [{"member": "Hf0.5Zr0.5O2", "r²SCAN+rVV10": -1.81, "r²SCAN": -1.86, "PBEsol": -1.69, "LDA": -1.7}, {"member": "HfO2", "r²SCAN+rVV10": -1.57, "r²SCAN": -1.64, "PBEsol": -1.5, "LDA": -1.52}, {"member": "ZrO2", "r²SCAN+rVV10": -2.17, "r²SCAN": -1.94, "PBEsol": -1.98, "LDA": -1.94}], "agreement": {"margin": 0.015, "all methods": {"on_each_member's_sign": {"agree": 3, "disagree": 0}, "on_each_pair's_order": {"agree": 3, "disagree": 0}}, "r²SCAN against r²SCAN+rVV10": {"on_each_member's_sign": {"agree": 3, "disagree": 0}, "on_each_pair's_order": {"agree": 3, "disagree": 0}, "mean_difference": 0.0367, "mean_absolute_difference_as_percent_of_the_mean_size": 6.3, "mean_absolute_difference_in_changes_between_members_as_percent_of_their_mean_size": 50.0}, "PBEsol against r²SCAN+rVV10": {"on_each_member's_sign": {"agree": 3, "disagree": 0}, "on_each_pair's_order": {"agree": 3, "disagree": 0}, "mean_difference": 0.127, "mean_absolute_difference_as_percent_of_the_mean_size": 6.8, "mean_absolute_difference_in_changes_between_members_as_percent_of_their_mean_size": 20.0}, "LDA against r²SCAN+rVV10": {"on_each_member's_sign": {"agree": 3, "disagree": 0}, "on_each_pair's_order": {"agree": 3, "disagree": 0}, "mean_difference": 0.13, "mean_absolute_difference_as_percent_of_the_mean_size": 7.0, "mean_absolute_difference_in_changes_between_members_as_percent_of_their_mean_size": 30.0}}}, {"quantity": "the polar phase's d33 with its plane clamped, in pm/V", "methods_and_checks": ["DFT, for one domain at 0 K, from structures that the learned potential PET-MAD proposed. Each functional has its own relaxations. Signs are for an axis along the polarisation, as counted from the fluorite structure. This quantity wasn't checked against measurements in HfO2 or ZrO2."], "members": [{"member": "Hf0.5Zr0.5O2", "r²SCAN+rVV10": -4.77, "r²SCAN": -4.98, "PBEsol": -4.61, "LDA": -4.44}, {"member": "HfO2", "r²SCAN+rVV10": -3.94, "r²SCAN": -4.19, "PBEsol": -3.93, "LDA": -3.81}, {"member": "ZrO2", "r²SCAN+rVV10": -6.11, "r²SCAN": -5.44, "PBEsol": -5.72, "LDA": -5.29}], "agreement": {"margin": 0.05, "all methods": {"on_each_member's_sign": {"agree": 3, "disagree": 0}, "on_each_pair's_order": {"agree": 3, "disagree": 0}}, "r²SCAN against r²SCAN+rVV10": {"on_each_member's_sign": {"agree": 3, "disagree": 0}, "on_each_pair's_order": {"agree": 3, "disagree": 0}, "mean_difference": 0.07, "mean_absolute_difference_as_percent_of_the_mean_size": 7.6, "mean_absolute_difference_in_changes_between_members_as_percent_of_their_mean_size": 42.4}, "PBEsol against r²SCAN+rVV10": {"on_each_member's_sign": {"agree": 3, "disagree": 0}, "on_each_pair's_order": {"agree": 3, "disagree": 0}, "mean_difference": 0.187, "mean_absolute_difference_as_percent_of_the_mean_size": 3.8, "mean_absolute_difference_in_changes_between_members_as_percent_of_their_mean_size": 17.5}, "LDA against r²SCAN+rVV10": {"on_each_member's_sign": {"agree": 3, "disagree": 0}, "on_each_pair's_order": {"agree": 3, "disagree": 0}, "mean_difference": 0.427, "mean_absolute_difference_as_percent_of_the_mean_size": 8.6, "mean_absolute_difference_in_changes_between_members_as_percent_of_their_mean_size": 31.8}}}, {"quantity": "the tetragonal phase's static permittivity normal to the film, with its fourfold axis in the film's plane", "methods_and_checks": ["DFT, for one domain at 0 K, from structures that the learned potential PET-MAD proposed. Each functional has its own relaxations. Against measurements, the static permittivity of stress-free cells in r²SCAN+rVV10 had errors of −31 to +145% (8 values) in HfO2 and its alloys and −11 to +27% (6 values) in ZrO2 and its alloys."], "members": [{"member": "Hf0.5Zr0.5O2", "note": "In r²SCAN+rVV10, r²SCAN and PBEsol the tetragonal cell has distorted with the cell's own period, and only 57 to 77% of the Hf and Zr that could have eight bonds keep them. That can halve its permittivity.", "r²SCAN+rVV10": 79.0, "r²SCAN": 57.9, "PBEsol": 80.9, "LDA": 66.4}, {"member": "HfO2", "note": "In every method the tetragonal cell has distorted with the cell's own period, and only 27 to 40% of the Hf and Zr that could have eight bonds keep them. That can halve its permittivity.", "r²SCAN+rVV10": 41.6, "r²SCAN": 43.5, "PBEsol": 39.4, "LDA": 38.1}, {"member": "ZrO2", "r²SCAN+rVV10": 69.1, "r²SCAN": 74.8, "PBEsol": 72.0, "LDA": 61.8}], "agreement": {"margin": 0.6, "all methods": {"on_each_member's_sign": {"agree": 3, "disagree": 0}, "on_each_pair's_order": {"agree": 2, "disagree": 1}}, "r²SCAN against r²SCAN+rVV10": {"on_each_member's_sign": {"agree": 3, "disagree": 0}, "on_each_pair's_order": {"agree": 2, "disagree": 1}, "mean_difference": -4.5, "mean_absolute_difference_as_percent_of_the_mean_size": 15.1, "mean_absolute_difference_in_changes_between_members_as_percent_of_their_mean_size": 71.7}, "PBEsol against r²SCAN+rVV10": {"on_each_member's_sign": {"agree": 3, "disagree": 0}, "on_each_pair's_order": {"agree": 3, "disagree": 0}, "mean_difference": 0.867, "mean_absolute_difference_as_percent_of_the_mean_size": 3.7, "mean_absolute_difference_in_changes_between_members_as_percent_of_their_mean_size": 13.6}, "LDA against r²SCAN+rVV10": {"on_each_member's_sign": {"agree": 3, "disagree": 0}, "on_each_pair's_order": {"agree": 3, "disagree": 0}, "mean_difference": -7.8, "mean_absolute_difference_as_percent_of_the_mean_size": 12.3, "mean_absolute_difference_in_changes_between_members_as_percent_of_their_mean_size": 24.3}}}, {"quantity": "the monoclinic phase's static permittivity normal to the film, with its long axis (when stress-free) along the film's normal and its twofold axis in the film's plane", "methods_and_checks": ["DFT, for one domain at 0 K, from structures that the learned potential PET-MAD proposed. Each functional has its own relaxations. Against measurements, the static permittivity of stress-free cells in r²SCAN+rVV10 had errors of −31 to +145% (8 values) in HfO2 and its alloys and −11 to +27% (6 values) in ZrO2 and its alloys."], "members": [{"member": "Hf0.5Zr0.5O2", "r²SCAN+rVV10": 16.3, "r²SCAN": 16.7, "PBEsol": 16.9, "LDA": 15.9}, {"member": "HfO2", "r²SCAN+rVV10": 15.3, "r²SCAN": 15.8, "PBEsol": 16.0, "LDA": 15.1}, {"member": "ZrO2", "r²SCAN+rVV10": 17.2, "r²SCAN": 17.7, "PBEsol": 17.8, "LDA": 16.7}], "agreement": {"margin": 0.2, "all methods": {"on_each_member's_sign": {"agree": 3, "disagree": 0}, "on_each_pair's_order": {"agree": 3, "disagree": 0}}, "r²SCAN against r²SCAN+rVV10": {"on_each_member's_sign": {"agree": 3, "disagree": 0}, "on_each_pair's_order": {"agree": 3, "disagree": 0}, "mean_difference": 0.467, "mean_absolute_difference_as_percent_of_the_mean_size": 2.9, "mean_absolute_difference_in_changes_between_members_as_percent_of_their_mean_size": 5.3}, "PBEsol against r²SCAN+rVV10": {"on_each_member's_sign": {"agree": 3, "disagree": 0}, "on_each_pair's_order": {"agree": 3, "disagree": 0}, "mean_difference": 0.633, "mean_absolute_difference_as_percent_of_the_mean_size": 3.9, "mean_absolute_difference_in_changes_between_members_as_percent_of_their_mean_size": 5.3}, "LDA against r²SCAN+rVV10": {"on_each_member's_sign": {"agree": 3, "disagree": 0}, "on_each_pair's_order": {"agree": 3, "disagree": 0}, "mean_difference": -0.367, "mean_absolute_difference_as_percent_of_the_mean_size": 2.3, "mean_absolute_difference_in_changes_between_members_as_percent_of_their_mean_size": 15.8}}}]}